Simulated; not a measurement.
{"formula": "CsCuPaSe3", "space_group": "Cmcm", "property": "magnetic ground state among collinear orders", "method": {"name": "r²SCAN+rVV10", "program": "dft", "known_error": "On compounds of Ce, Yb and the actinides in our tests, it told rightly whether a magnet has a net moment or is an antiferromagnet in 29 of 41, and gave moments to 30 of 43 that have no magnetic order. Its competing phases and elements may have used any of our builds. Put on one zero, their energies agreed within 0.13 meV per atom in nine of ten, but about one magnetic run in fifty ended in another state."}, "notes": ["The moments are spins alone, and a site's is that within a sphere whose radius is about 0.4 of its atom's shortest bond.", "The values with spin–orbit coupling rest on a further run, with no atom moved and the spins started along c. All the others leave it out.", "Few compounds of Pa have been made, so a missing competing phase is likelier than usual.", "A partly filled 5f shell has several states in r²SCAN, and a calculation can end in one that is up to 0.1 eV per atom above the lowest, with another gap and another ranking of the magnetic orders.", "The moments on protactinium are the spins alone, without the orbital moment, which opposes the spin and is usually as large or larger. The real moments on protactinium, and their order, may be quite different, or they may vanish.", "The fillings of the 5f orbitals in these states weren't compared, so some of the difference between them may not be a coupling of the spins.", "r²SCAN puts the filled 5f levels of protactinium too high and the empty ones too low, so the real gap may be much wider than r²SCAN's.", "With spin–orbit coupling a gap in r²SCAN+rVV10 is usually too narrow, so it needn't be nearer the real one than the gap without."], "caution": "Some of these results are doubtful; see the notes after them.", "structure": {"cell": {"a": 4.165, "b": 15.676, "c": 10.797}, "sites": [["Cs", "4c", 0, 0.2584, 0.25], ["Cu", "4c", 0, 0.534, 0.25], ["Pa", "4a", 0, 0, 0], ["Se", "4c", 0, 0.9439, 0.25], ["Se", "8f", 0, 0.3808, 0.5608]], "relaxed_in": "r²SCAN+rVV10", "starting_structure": "a calculated one from the Open Quantum Materials Database"}, "values": {"magnetic_order": "antiferromagnetic", "kind_of_order_is_decided_in_this_method": true, "net_moment_μB_per_formula_unit": 0.0, "site_moments_μB": {"Pa": [0.97, -0.97]}, "with_spin_orbit": {"sizes_of_spin_moments_μB": {"Pa": 0.89}}, "without_it_on_the_same_k_points": {"sizes_of_spin_moments_μB": {"Pa": 0.97}}, "list_of_orders": [{"order": "the ground state's order (spins opposed in all of the Pa–Pa pairs at 4.06 Å, all at 5.38 Å and half at 8.21 Å)", "energy_meV_per_magnetic_atom": -67}, {"order": "spins opposed in all of the Pa–Pa pairs at 4.06 Å, half at 5.38 Å and half at 8.21 Å", "energy_meV_per_magnetic_atom": -66}, {"order": "spins opposed in all of the Pa–Pa pairs at 4.06 Å, none at 5.38 Å and half at 8.21 Å", "energy_meV_per_magnetic_atom": -64}, {"order": "parallel spins", "energy_meV_per_magnetic_atom": 0}]}, "ground_state": {"method": "r²SCAN+rVV10", "program": "dft", "energy_above_hull_meV_per_atom": 0}, "notes_on_the_results": {"notes": ["By their coarse meshes of k-points, the list's energies can be several meV off.", "Spins are opposed in all of the Pa–Pa pairs at 4.16 Å and in all at 5.40 Å. The spins form alternating (112) layers, 3.2 Å apart. The pairs that Se bridges at over 140° are Pa–Se–Pa at 5.40 Å (144°), all opposed.", "This is the lowest state found from ten collinear starts. The list's distances and energies, per Pa, are from rougher runs with fewer k-points, on the structure relaxed from parallel spins. With the two compared states relaxed and with the full k-points, this state lies 94 meV per Pa below parallel spins. The list leaves out further states, from +0.2 up. In the list, the state at 0 is a metal.", "The ground state's band edges weren't searched for again with spin–orbit coupling, so its gap with that may be too wide."]}}